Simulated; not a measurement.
{"formula": "Ti2NbIn", "space_group": "P4/mmm", "property": "magnetic moments under pressure", "method": {"name": "r²SCAN, from cells of slightly less and more volume with the shape and atoms relaxed, at 0 K", "program": "dft", "known_error": "In our tests of r²SCAN on three strongly magnetic metals, the net moment's fall with pressure was within 12% of the measured one in two of them, but three times too small in YFe₂, and in 29 crystals whose d ln m/d ln V was 1 or more, another meta-GGA found no magnetic order in half, and typically differed by a factor of two in the rest."}, "caution": "Some of these results are doubtful; see the notes after them.", "structure": {"cell": {"a": 3.361, "c": 6.491}, "sites": [["Ti", "2g", 0, 0, 0.2271], ["Nb", "1c", 0.5, 0.5, 0], ["In", "1d", 0.5, 0.5, 0.5]], "relaxed_in": "r²SCAN", "starting_structure": "a calculated one from the Open Quantum Materials Database"}, "values": {"log_moment_slope_with_log_volume": null, "hydrostatic_bulk_modulus_GPa": 105}, "ground_state": {"method": "r²SCAN", "program": "dft", "energy_above_hull_meV_per_atom": 0, "magnetic_order": "antiferromagnetic", "kind_of_order_is_decided_in_this_method": false}, "notes_on_the_results": {"notes": ["With 2% less and more volume (steps of 0.02 in ln V), and the shape and atoms relaxed, in the same magnetic order, the pressure changes by +2.17 and −2.04 GPa, which is a bulk modulus of 105 GPa. Each 1% of volume changes a by 0.28% and c by 0.43%.", "The integral of the spin density's size, which is 0.24 μB per atom, changes by −71.51% when squeezed and by +37.58% when stretched. Those make no single slope, as where the spin state changes. The squeezed side alone gives a d ln m/d ln V of 35.76 and the stretched side 18.79, and neither counts as a result.", "The remaining notes are on the crystal's structure and ground state.", "The magnetic order is undecided, since the lowest states are too close to rank with confidence. DFT often gives a metal weak moments that the real one lacks, so this one's may not be real."]}, "run_times": {"this_property": ["r²SCAN relaxation in a fixed cell, 6 runs (8 atoms, 640 k-points, spin-polarised): from 15 s (1 step) to 35 s (3 steps) on 16 vCPUs (AMD EPYC), summing to 2.4 min."]}}